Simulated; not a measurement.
{"formula": "Rh2SnGe", "space_group": "Pmmn", "property": "electric field gradients and quadrupole couplings", "method": {"name": "r²SCAN", "program": "dft", "known_error": "In our tests on 74 crystals, 83 quadrupole couplings of various elements lay typically 10% from the measured ones, and within 25% four times in five, though small ones can be far off."}, "notes": ["The gradients are for atoms at rest. Vzz is the tensor's principal value of largest size. A coupling is the size of eQVzz/h, for the isotope's tabulated quadrupole moment Q (Stone, IAEA, INDC(NDS)-0833, 2021).", "Spin–orbit coupling is left out, which can move the gradients at and beside Sn. In our tests it moved some heavy elements' by next to nothing, and Bi's in Bi₂Se₃ by over half."], "caution": "Some of these results are doubtful; see the notes after them.", "values": {"sites": {"Rh": {"Vzz_1e21_V_per_m2": -6.82, "asymmetry": 0.7}, "Sn": {"Vzz_1e21_V_per_m2": -9.94, "asymmetry": 0.97}, "Ge": {"Vzz_1e21_V_per_m2": 5.6, "asymmetry": 0.56, "Vzz_axis": "along c", "isotope": "73Ge", "quadrupole_coupling_size_MHz": 26.5, "highest_NQR_line_MHz": 4.31}}}, "structure": {"origin_choice": 2, "cell": {"a": 3.756, "b": 5.708, "c": 6.406}, "sites": [["Rh", "4e", 0.25, 0.5007, 0.2063], ["Sn", "2a", 0.25, 0.25, 0.5724], ["Ge", "2b", 0.25, 0.75, 0.8929]], "relaxed_in": "r²SCAN", "starting_structure": "a calculated one from the Open Quantum Materials Database"}, "ground_state": {"method": "r²SCAN", "program": "dft", "energy_above_hull_meV_per_atom": 10, "magnetic_order": "none"}, "notes_on_the_results": {"notes": ["By Löwdin's projections, Ge's p orbital along the axis of Vzz holds 0.83 electrons, and the two across it 0.90 each on average. These counts move charge from anions to cations, so they compare only between sites with like neighbours, and to about 0.03 electron. In our tests an imbalance of under 0.2 electron followed the gradient poorly.", "At Rh and Sn, a coarser mesh of k-points may change the gradient by up to a quarter, or by 0.04 × 10²¹ V/m² where it is small.", "Where the asymmetry is near 1, Vzz's sign and axis say little.", "The remaining notes are on the crystal's structure and ground state.", "The crystal's relaxation began in space group P2_1/m with 8 atoms in the primitive cell, and ended within 0.03 Å of the higher symmetry of space group Pmmn.", "The crystal lies 10 meV per atom above another structure of this formula, one from Alexandria in space group P2_1/c."]}, "run_times": {"this_property": ["r²SCAN single point with electric field gradients, 2 runs (8 atoms): 12 s (1,344 k-points) and 23 s (2,700 k-points) on 16 vCPUs (AMD EPYC).", "r²SCAN single point (8 atoms, 648 k-points): 36 s on 4 vCPUs (AMD EPYC).", "Together these used 12 vCPU-minutes."]}}